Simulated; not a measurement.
{"formula": "MgZnO2", "space_group": "Pmc2_1", "property": "a dopant's or impurity's charge states, levels and formation energy", "of": {"defect": "Rh on Mg's site"}, "series": ["Guests on Mg's site in MgZnO2 (Pmc2_1)", "Rh on Mg's site in different crystals"], "results": {"r²SCAN": {"method": {"name": "r²SCAN supercell at one k-point, searched from several starting structures in PBEsol, corrected for its size, and set against HSE06's band edges, with the energies of the states that are stable or nearly so from a larger supercell of 160 atoms", "program": "VASP 6.6.1 for the supercells and the alignment of the band edges, and our DFT code for the host's permittivities, gap in HSE06 and competing phases, with our own scripts for the search, the relaxations and the size correction", "known_error": "As it's run here, against 33 measured levels of 4d and 5d metals on a site (21 in Si or Ge), this method was 0.18 eV off on average, or 14% of the gap (35% at worst), and mostly too high, where guessing mid-gap is 26% off. Any that it didn't find in the gap (5) count as at its edge. That passed our mark. The tests of the method as it's run here weren't blind: the calculation, and our rules for which values count, were refined after results on those cases had been seen, though nothing was fitted to them. Formation energies were checked only for 8 interstitial 3d metals in Si, and were 0.43 eV (16%) from measured ones on average, and mostly too low.", "formation_energies": "They are VASP's, all lowered by 0.14 eV, which is our DFT code's difference from it on single points at a charge of +1, each with its own elements. That is because VASP's PAW files here are lighter. At a charge of +3 the shifted energy still lies about 0.15 eV above our DFT code's."}, "values": {"host_band_gap_in_HSE06_eV": 3.87, "stable_charges": [3, 2, 1, 0], "further_charges_may_be_stable": true, "transition_levels": [{"charges": "+3/+2", "above_valence_band_eV": 0.59, "below_conduction_band_eV": 3.27}, {"charges": "+2/+1", "above_valence_band_eV": 1.09, "below_conduction_band_eV": 2.77}, {"charges": "+1/0", "above_valence_band_eV": 1.97, "below_conduction_band_eV": 1.9}], "formation_energy_with_fermi_level_at_valence_band_top_eV": {"+3": -1.66, "+2": -1.07, "+1": 0.03, "0": 2.0, "-1": 5.88, "-2": 10.69}, "formation_energy_with_fermi_level_in_mid_gap_eV": 1.96, "growth_for_these_energies": {"favours_the_defect": "most", "chemical_potentials_from_elements_at_0_K_eV": {"Rh": 0.0, "Mg": -4.36}, "in_equilibrium_with": ["the phases into which the crystal would decompose, in its place", "elemental Rh", "solid MgZn₂Rh₃O₈ (structure by analogy)", "solid ZnO from the Materials Project", "solid MgO from the Materials Project"]}, "unpaired_electrons": {"+3": 0, "+2": 1, "+1": null, "0": 3}, "capture_of_a_carrier": {"charge_before": 0, "captures": "hole", "zero_phonon_line_eV": 1.97, "relaxation_energy_eV": 1.03, "mean_phonon_energy_meV": null, "huang_rhys_factor": null, "classical_barrier_to_nonradiative_capture_eV": 0.21, "emission_peak_if_radiative_eV": 0.94, "emission_width_at_300_K_eV": null}}, "bader_charges": {"method": "Bader's partition of r²SCAN's density in our DFT code, on VASP's structures and spins, in units of e. They are usually much smaller than formal charges.", "by_the_cell's_charge": {"+3": {"guest": 1.69, "atom_that_it_replaces": 1.74, "nearest_neighbours": [{"element": "O", "count": 5, "mean_charge": -1.13, "in_the_perfect_crystal": -1.5}]}, "+2": {"guest": 1.49, "atom_that_it_replaces": 1.74, "nearest_neighbours": [{"element": "O", "count": 5, "mean_charge": -1.21, "in_the_perfect_crystal": -1.5}]}, "+1": {"guest": 1.25, "atom_that_it_replaces": 1.74, "nearest_neighbours": [{"element": "O", "count": 4, "mean_charge": -1.25, "in_the_perfect_crystal": -1.5}]}, "0": {"guest": 0.97, "atom_that_it_replaces": 1.74, "nearest_neighbours": [{"element": "O", "count": 4, "mean_charge": -1.34, "in_the_perfect_crystal": -1.5}]}}}, "second_code": {"method": "Our DFT code repeated the stable states in r²SCAN as single points on VASP's structures and spins, with its own PAW files and its own energies of the elements. It then searched each for a lower electronic state, with the spin free and the atoms held. The structures, the band edges, any change in a larger supercell and any hydrogen-like estimate are taken from the first calculation, so those aren't checked.", "levels_above_valence_band": {"(+3/+2)": {"VASP_eV": 0.59, "dft_eV": 0.67, "difference_as_percent_of_the_gap": 2.1}, "(+2/+1)": {"VASP_eV": 1.09, "dft_eV": 1.16, "difference_as_percent_of_the_gap": 1.8}, "(+1/0)": {"VASP_eV": 1.97, "dft_eV": 1.97, "difference_as_percent_of_the_gap": 0.1}}, "formation_energy_from_the_elements_in_mid_gap": {"VASP_eV": 6.46, "dft_eV": 6.32, "difference_as_percent": -2.2}, "search_by_charge": {"+3": "It found no state more than 0.05 eV lower.", "+2": "It found no state more than 0.05 eV lower.", "+1": "It found no state more than 0.05 eV lower.", "0": "It found no state more than 0.05 eV lower."}}, "g0w0": {"method": "Our DFT code ran G₀W₀ from r²SCAN, without spin–orbit coupling, on the host's own cell, with a k-mesh of 4×3×3, and on the defect's closed shells, with the supercell's 64 sites and one k-point. A closed shell's quasiparticle gives the level with the atoms held, and our own code corrects that for the cell's size, taking its charge as a point. VASP's energy of the relaxation that follows is added where an electron leaves, and subtracted where one arrives. A level that takes several electrons at once is the mean of its steps. These levels weren't converged in the cell's size or checked against measurements, and a d or f level can depend strongly on the functional from which G₀W₀ starts.", "host's_gap_eV": 4.8, "levels": {"(+3/+2)": {"r²SCAN's_level_as_percent_of_HSE06's_gap": 15, "G₀W₀'s_level_above_its_valence_band_eV": 0.67, "as_percent_of_its_gap": 14, "steps": [{"from_charge": 3, "to_charge": 2, "G₀W₀'s_level_with_the_atoms_held_eV": 1.08, "r²SCAN's_relaxation_energy_eV": 0.85, "change_in_a_larger_supercell_eV": 0.44}]}}}}, "HSE06": {"method": {"name": "HSE06 supercell at one k-point, with the atoms relaxed from where r²SCAN left them after a search in PBEsol, and also from where the other hybrid did, and corrected for its size, with r²SCAN's changes of energy in a larger supercell of 160 atoms", "program": "Our DFT code, after the semilocal runs in VASP 6.6.1, with our own scripts for the search, the relaxations and the size correction", "known_error": "As it's run here, against 33 measured levels of 4d and 5d metals on a site (21 in Si or Ge), this method was 0.12 eV off on average, or 10% of the gap (32% at worst), and mostly too high, where guessing mid-gap is 26% off. Any that it didn't find in the gap (6) count as at its edge. That passed our mark. The tests of the method as it's run here weren't blind: the calculation, and our rules for which values count, were refined after results on those cases had been seen, though nothing was fitted to them."}, "values": {"host_band_gap_eV": 3.87, "stable_charges": [3, 2, 1, 0], "transition_levels": [{"charges": "+3/+2", "above_valence_band_eV": 0.48, "below_conduction_band_eV": 3.39}, {"charges": "+2/+1", "above_valence_band_eV": 0.89, "below_conduction_band_eV": 2.97}, {"charges": "+1/0", "above_valence_band_eV": 1.79, "below_conduction_band_eV": 2.08}], "capture_of_a_carrier": {"charge_before": 1, "captures": "electron", "zero_phonon_line_eV": 2.08, "relaxation_energy_eV": 1.4, "mean_phonon_energy_meV": 62, "huang_rhys_factor": 22.7, "classical_barrier_to_nonradiative_capture_eV": 0.08, "emission_peak_if_radiative_eV": null, "emission_width_at_300_K_eV": null}}}, "DD-RSH-CAM": {"method": {"name": "DD-RSH-CAM supercell at one k-point, with the atoms relaxed from where r²SCAN left them after a search in PBEsol, and also from where the other hybrid did, and corrected for its size, with r²SCAN's changes of energy in a larger supercell of 160 atoms", "program": "Our DFT code, after the semilocal runs in VASP 6.6.1, with our own scripts for the search, the relaxations and the size correction", "known_error": "As it's run here, against 31 measured levels of 4d and 5d metals on a site (21 in Si or Ge), this method was 0.17 eV off on average, or 13% of the gap (32% at worst), and mostly too high, where guessing mid-gap is 25% off. Any that it didn't find in the gap (6) count as at its edge. That passed our mark. It gave no value for 2 more. The tests of the method as it's run here weren't blind: the calculation, and our rules for which values count, were refined after results on those cases had been seen, though nothing was fitted to them."}, "values": {"host_band_gap_eV": 5.73, "stable_charges": [3, 2, 1, 0, -1], "further_charges_may_be_stable": true, "transition_levels": [{"charges": "+3/+2", "above_valence_band_eV": 1.28, "below_conduction_band_eV": 4.46}, {"charges": "+2/+1", "above_valence_band_eV": 1.7, "below_conduction_band_eV": 4.04}, {"charges": "+1/0", "above_valence_band_eV": 2.63, "below_conduction_band_eV": 3.1}, {"charges": "0/-1", "above_valence_band_eV": 5.6, "below_conduction_band_eV": 0.13}], "capture_of_a_carrier": {"charge_before": 1, "captures": "electron", "zero_phonon_line_eV": 3.1, "relaxation_energy_eV": 1.01, "mean_phonon_energy_meV": 74, "huang_rhys_factor": 13.6, "classical_barrier_to_nonradiative_capture_eV": 1.09, "emission_peak_if_radiative_eV": 2.09, "emission_width_at_300_K_eV": 0.68}}}}, "agreement": "The functionals r²SCAN, HSE06 and DD-RSH-CAM agree that this defect can turn positive (a donor level), but not on whether it can also turn negative (an acceptor level): in r²SCAN and HSE06 it is stable at a charge of +3, +2, +1 and 0; in DD-RSH-CAM at +3, +2, +1, 0 and −1. A level counts here however deep it is, and needn't dope the crystal. Further charges may be stable in r²SCAN and DD-RSH-CAM. Of the levels that can be compared, (+3/+2) differs most: r²SCAN, HSE06 and DD-RSH-CAM put it 15%, 12% and 22% of the way up their gaps, and differ by 10% of the gap. These results aren't independent: the hybrids start from r²SCAN's structures and spins, or from each other's, and try no other charge, and r²SCAN takes HSE06's band edges. At a charge of +1 the two hybrids ended in different structures. Each tried the other's only where its notes say so, and no value of r²SCAN's comes from either. At a charge of +1 their spins differ, with a net moment of 2 μB in r²SCAN, 2 μB in HSE06 and 4 μB in DD-RSH-CAM.", "formation_energy_from_the_elements_in_mid_gap": {"about": "The guest comes from its element at 0 K, and any atom that it replaces returns to its own, so no compound limits their chemical potentials. The Fermi level is in the middle of HSE06's gap, and each method has its own lowest charge there. The elements have r²SCAN's structures and magnetic orders in each method, but for weak moments and moves worth under 0.05 eV, and any change that r²SCAN found in a larger supercell is added in each. Unless it's noted otherwise, the r²SCAN and rev-vdW-DF2 values are VASP's, shifted by our DFT code's difference from it on single points in r²SCAN. The HSE06 value comes from the same code and supercells as its levels, with no dispersion forces. The rev-vdW-DF2 value comes from single points in VASP on r²SCAN's structures and spins, at each charge within 0.5 eV of the lowest in r²SCAN. HSE06's and rev-vdW-DF2's formation energies haven't been checked against measurements. The charge in mid-gap is +1 in r²SCAN, 0 in HSE06, +1 in rev-vdW-DF2. HSE06's value rests on elemental Rh, and a hybrid is poorly suited to a metal with partly filled d bands.", "r²SCAN": {"program": "VASP, shifted towards our DFT code", "charge": 1, "energy_eV": 6.32}, "HSE06": {"program": "our DFT code", "charge": 0, "energy_eV": 5.75, "by_charge_with_fermi_level_at_valence_band_top_eV": {"+3": 2.58, "+2": 3.06, "+1": 3.96, "0": 5.75}}, "rev-vdW-DF2": {"program": "VASP, shifted towards our DFT code", "charge": 1, "energy_eV": 6.51}, "agreement": {"on_the_sign": "they agree", "spread_eV": 0.76, "spread_as_percent_of_the_mean_size": 12}}, "explaining_quantities": {"about": "These are for the first supercell, and the charges that came out stable, except those whose energy is only an estimate. Each functional relaxes from the last one's structure, and stops once it's predicted to gain under 8 meV more (16 in r²SCAN, after its first step), so distances may be a few hundredths of an Å off its own minimum, or still the last one's. One k-point can split bonds that should be equal, by as much as 6% for a soft centre in a narrow gap, and so a splitting of that size doesn't show a real distortion. A guest's move off its site may be false too. Orbitals are Kohn–Sham ones at the supercell's one k-point, which misses the band edges, and count from that functional's own valence-band top with no correction for the cell's charge, so they aren't transition levels. The nearest atoms needn't all be bonded.", "host_band_edges_on_r²SCAN's_structure_with_the_mean_potentials_aligned": {"r²SCAN": {"valence_band_top_eV": 0.0, "conduction_band_bottom_eV": 2.66}, "HSE06": {"valence_band_top_eV": -0.92, "conduction_band_bottom_eV": 2.95}}, "host_static_permittivity_in_r²SCAN_principal_values": [6.5, 6.9, 7.7], "r²SCAN": {"moments_and_shares": "within VASP's atomic spheres", "nearest_atoms_of_the_replaced_atom_Å": {"O": [1.96, 1.96, 1.97, 1.97]}, "by_charge": {"+3": {"nearest_atoms_Å": {"O": [1.86, 1.86, 1.86, 2.04, 2.23]}, "guest_off_its_site_Å": 0.37, "largest_move_of_a_host_atom_Å": 0.58, "the_cell's_moment_μB": 0, "highest_filled_orbital": {"eV": -0.19, "percent_on_the_guest": 5}, "lowest_empty_orbital": {"eV": 0.7, "percent_on_the_guest": 54}}, "+2": {"nearest_atoms_Å": {"O": [1.93, 1.95, 1.96, 2.06, 2.29]}, "guest_off_its_site_Å": 0.39, "largest_move_of_a_host_atom_Å": 0.51, "the_cell's_moment_μB": 1, "moment_on_the_guest_μB": 0.62, "highest_filled_orbital": {"eV": 0.35, "percent_on_the_guest": 47}, "lowest_empty_orbital": {"eV": 1.17, "percent_on_the_guest": 59}}, "+1": {"is_settled": false, "nearest_atoms_Å": {"O": [2.03, 2.05, 2.06, 2.06]}, "guest_off_its_site_Å": 0.3, "largest_move_of_a_host_atom_Å": 0.29, "the_cell's_moment_μB": 2, "moment_on_the_guest_μB": 1.41, "highest_filled_orbital": {"eV": 0.73, "percent_on_the_guest": 52}, "lowest_empty_orbital": {"eV": 1.68, "percent_on_the_guest": 63}}, "0": {"nearest_atoms_Å": {"O": [2.14, 2.15, 2.15, 2.17]}, "guest_off_its_site_Å": 0.06, "largest_move_of_a_host_atom_Å": 0.22, "the_cell's_moment_μB": 3, "moment_on_the_guest_μB": 2.26, "highest_filled_orbital": {"eV": 1.24, "percent_on_the_guest": 76}, "lowest_empty_orbital": {"eV": 3.08, "percent_on_the_guest": 76}}}}, "HSE06": {"moments_and_shares": "Hirshfeld's and Voronoi's, in our DFT code", "nearest_atoms_of_the_replaced_atom_Å": {"O": [1.96, 1.96, 1.97, 1.98]}, "by_charge": {"+3": {"nearest_atoms_Å": {"O": [1.82, 1.82, 1.82, 2.01, 2.2]}, "guest_off_its_site_Å": 0.35, "largest_move_of_a_host_atom_Å": 0.63, "the_cell's_moment_μB": 0, "highest_filled_orbital": {"eV": -0.18, "percent_on_the_guest": 3}, "lowest_empty_orbital": {"eV": 2.22, "percent_on_the_guest": 48}}, "+2": {"nearest_atoms_Å": {"O": [1.9, 1.92, 1.92, 2.02, 2.27]}, "guest_off_its_site_Å": 0.4, "largest_move_of_a_host_atom_Å": 0.52, "the_cell's_moment_μB": 1, "moment_on_the_guest_μB": 0.62, "highest_filled_orbital": {"eV": 0.37, "percent_on_the_guest": 37}, "lowest_empty_orbital": {"eV": 2.66, "percent_on_the_guest": 52}}, "+1": {"nearest_atoms_Å": {"O": [1.99, 2.03, 2.03, 2.03]}, "guest_off_its_site_Å": 0.28, "largest_move_of_a_host_atom_Å": 0.29, "the_cell's_moment_μB": 2, "moment_on_the_guest_μB": 1.42, "highest_filled_orbital": {"eV": 0.76, "percent_on_the_guest": 41}, "lowest_empty_orbital": {"eV": 3.25, "percent_on_the_guest": 55}}, "0": {"nearest_atoms_Å": {"O": [2.12, 2.12, 2.12, 2.15]}, "guest_off_its_site_Å": 0.03, "largest_move_of_a_host_atom_Å": 0.19, "the_cell's_moment_μB": 3, "moment_on_the_guest_μB": 2.3, "highest_filled_orbital": {"eV": 1.15, "percent_on_the_guest": 64}, "lowest_empty_orbital": {"eV": 4.63, "percent_on_the_guest": 26}}}}, "DD-RSH-CAM": {"moments_and_shares": "Hirshfeld's and Voronoi's, in our DFT code", "nearest_atoms_of_the_replaced_atom_Å": {"O": [1.96, 1.96, 1.96, 1.97]}, "by_charge": {"+3": {"nearest_atoms_Å": {"O": [1.78, 1.79, 1.79, 2.02, 2.06]}, "guest_off_its_site_Å": 0.33, "largest_move_of_a_host_atom_Å": 0.8, "the_cell's_moment_μB": 0, "highest_filled_orbital": {"eV": -0.28, "percent_on_the_guest": 1}, "lowest_empty_orbital": {"eV": 4.39, "percent_on_the_guest": 49}}, "+2": {"nearest_atoms_Å": {"O": [1.87, 1.9, 1.93, 2.05, 2.06]}, "guest_off_its_site_Å": 0.32, "largest_move_of_a_host_atom_Å": 0.81, "the_cell's_moment_μB": 1, "moment_on_the_guest_μB": 0.68, "highest_filled_orbital": {"eV": 0.09, "percent_on_the_guest": 29}, "lowest_empty_orbital": {"eV": 4.84, "percent_on_the_guest": 53}}, "+1": {"nearest_atoms_Å": {"O": [1.99, 1.99, 2.04, 2.06]}, "guest_off_its_site_Å": 0.06, "largest_move_of_a_host_atom_Å": 0.07, "the_cell's_moment_μB": 4, "moment_on_the_guest_μB": 2.87, "highest_filled_orbital": {"eV": 0.17, "percent_on_the_guest": 40}, "lowest_empty_orbital": {"eV": 4.87, "percent_on_the_guest": 73}}, "0": {"nearest_atoms_Å": {"O": [2.12, 2.12, 2.12, 2.15]}, "guest_off_its_site_Å": 0.01, "largest_move_of_a_host_atom_Å": 0.19, "the_cell's_moment_μB": 3, "moment_on_the_guest_μB": 2.43, "highest_filled_orbital": {"eV": 0.96, "percent_on_the_guest": 57}, "lowest_empty_orbital": {"eV": 6.54, "percent_on_the_guest": 3}}, "-1": {"nearest_atoms_Å": {"O": [2.23, 2.29, 2.29, 2.3]}, "guest_off_its_site_Å": 0.38, "largest_move_of_a_host_atom_Å": 0.64, "the_cell's_moment_μB": 2, "moment_on_the_guest_μB": 1.76, "highest_filled_orbital": {"eV": 2.92, "percent_on_the_guest": 73}, "lowest_empty_orbital": {"eV": 6.59, "percent_on_the_guest": 4}}}}}, "structure": {"host": {"relaxed_in": "r²SCAN", "relaxed_by": "our DFT code", "cell": {"a": 3.265, "b": 5.614, "c": 5.153}, "sites": [["Mg", "2a", 0, 0.1706, 0], ["Zn", "2b", 0.5, 0.333, 0.5002], ["O", "2a", 0, 0.1638, 0.6163], ["O", "2b", 0.5, 0.3324, 0.1146]], "starting_structure": "an ordered model of a disordered alloy, made by putting other elements into a structure from the Materials Project or the Crystallography Open Database and relaxing it with the learned potential PET-OMat"}, "defect_in_r²SCAN": {"supercell_vectors_Å": [[-6.529, 5.614, 5.153], [-6.529, 5.614, -5.153], [-6.529, -5.614, 5.153]], "the_16_nearest_atoms_from_the_guest_by_charge_Å": {"+3": [["O", 0.0, -1.85, 0.15], ["O", -1.61, 0.93, 0.17], ["O", 1.61, 0.93, 0.18], ["O", 0.0, -0.01, -2.04], ["O", 0.0, -0.02, 2.23], ["Mg", 0.0, -2.01, 2.21], ["Zn", 1.75, 0.99, 2.3], ["Zn", -1.75, 0.99, 2.3], ["Mg", -3.34, -0.02, -0.44], ["Mg", 3.34, -0.02, -0.44], ["Zn", 1.62, 2.94, -0.45], ["Zn", -1.62, 2.94, -0.45], ["Zn", 1.79, -2.9, -0.46], ["Zn", -1.8, -2.9, -0.46], ["Mg", 0.0, -1.88, -2.91], ["Zn", 1.63, 0.94, -2.93]], "+2": [["O", 1.59, 1.08, 0.17], ["O", -1.58, 1.12, 0.18], ["O", 0.05, -1.95, 0.17], ["O", 0.01, 0.02, -2.06], ["O", 0.01, 0.02, 2.29], ["Mg", 0.03, -1.97, 2.19], ["Zn", -1.71, 1.08, 2.24], ["Zn", 1.74, 1.08, 2.24], ["Mg", -3.27, 0.1, -0.42], ["Zn", -1.72, -2.8, -0.46], ["Mg", 3.3, 0.09, -0.42], ["Zn", 1.79, -2.82, -0.46], ["Mg", 0.02, -1.82, -2.92], ["Zn", -1.59, 3.02, -0.45], ["Zn", 1.62, 3.01, -0.44], ["Zn", -1.59, 1.02, -2.92]], "+1, not settled": [["O", 0.0, -0.01, -2.03], ["O", 0.0, -2.03, 0.28], ["O", -1.76, 1.04, 0.28], ["O", 1.76, 1.04, 0.28], ["O", 0.0, -0.01, 2.6], ["Mg", 0.0, -1.98, 2.27], ["Zn", -1.72, 1.0, 2.28], ["Zn", 1.73, 1.0, 2.28], ["Mg", -3.32, 0.02, -0.33], ["Zn", -1.7, -2.85, -0.34], ["Mg", 3.32, 0.02, -0.33], ["Zn", 1.71, -2.85, -0.35], ["Zn", 1.64, 2.91, -0.34], ["Zn", -1.64, 2.91, -0.34], ["Mg", 0.0, -1.88, -2.85], ["Zn", 1.63, 0.95, -2.85]], "0": [["O", 0.0, -2.02, 0.69], ["O", -1.75, 1.05, 0.66], ["O", 1.76, 1.05, 0.66], ["O", 0.0, 0.02, -2.17], ["Mg", 0.0, -1.89, -2.59], ["O", 0.0, 0.01, 3.21], ["Zn", -1.67, 0.99, -2.58], ["Zn", 1.67, 0.99, -2.58], ["Zn", 1.63, 0.97, 2.63], ["Zn", -1.63, 0.97, 2.63], ["Mg", 0.0, -1.88, 2.65], ["Zn", -1.67, -2.81, 0.01], ["Zn", 1.67, -2.81, 0.01], ["Mg", -3.29, 0.05, 0.01], ["Mg", 3.29, 0.05, 0.01], ["Zn", -1.64, 2.88, 0.01]]}}}, "notes": {"on all the methods": ["Charges from +3 to −3 were calculated, in a supercell of 64 atoms whose images lie 10.0 Å apart. There, at one mean-value k-point, away from Γ, VASP relaxed 99 defect structures with PBEsol, and then, with r²SCAN, the best at each charge that the defect held. A relaxation stops, often at its first step in the second functional, once it is predicted to gain under 4 meV more in the first or 8 meV in the second (16 after its first step), and that gain is counted. One that runs out of steps may have up to 50 meV left. The size correction (after Kumagai and Oba) uses a static permittivity of 6.5 to 7.7 by axis. Of the structures in PBEsol, 36 began from random distortions, at charges of +3, +2, +1, 0 and −1. Where PBEsol left other forms near the best there, the lowest few were relaxed in r²SCAN too. Last, 14 in PBEsol began from the best structure of a nearby charge. That stage, with its finds carried to nearby charges, lowered the first supercell's own state by 0.23 eV at −1. Since the first supercell's size can decide between close structures, two more of them, at a charge of +2, were relaxed in r²SCAN in a larger one too. No clearly lower state came of that.", "Only the nearest neighbours are listed, so longer bonds may be left out.", "Every value leaves out spin–orbit coupling, which in r²SCAN hardly changes the host's gap.", "The host was relaxed with its symmetry kept. On a coarser k-mesh that both codes took, VASP's gap with the supercell's PAW files differs from our DFT code's in HSE06 by −0.040 eV (−1.0%), and in DD-RSH-CAM by −0.059 eV (−1.0%). The conduction-band bottom is set by our DFT code's gap, so depths below it from VASP's cells would change by as much against VASP's own.", "DD-RSH-CAM's share of exact exchange comes from the electronic permittivity in r²SCAN, and wasn't made self-consistent. Fitted to the screening in the random-phase approximation on r²SCAN's bands, its inverse range is 1.39 Å⁻¹.", "The search can still miss a lower structure. In 91 settled defects of a random sample, twelve further random starting structures at each charge that they held lowered the least energy at some Fermi level by over 0.1 eV in 11, in r²SCAN's first supercell. The median of those falls was 0.4 eV (17% of the gap), and the largest 1.9 eV. Counting unstable charges too, 27 of 424 states fell by over 0.1 eV. This record's values include no such further random structures.", "At a charge of −1, the stage with random starts replaced the search's earlier state, for a gain of under 0.5 eV. That earlier state didn't go on to any larger supercell or hybrid, where it could be the lower. ", "To scale any error here, 0.1 eV is 2.6% of this crystal's gap in HSE06. The tests and other runs of ours that the methods' notes cite mostly used earlier builds of the programs."], "on r²SCAN": ["Aligned by the mean electrostatic potential, HSE06's valence-band top lies 0.92 eV below r²SCAN's, and its conduction-band bottom 0.29 eV above r²SCAN's, whose gap is 2.66 eV with the supercell's settings. Unless it is said below, a deep level stays put while those edges move, so its depth changes by that edge's shift.", "With r²SCAN, VASP also relaxed the states that are stable or nearly so in a larger supercell, of 160 atoms whose images lie 13.1 Å apart, and corrected them likewise. That changed their energies by −0.50 eV at +3, −0.06 eV at +2, −0.08 eV at +1, −0.01 eV at 0 and +0.02 eV at −1. The results include those changes, while the structures and the relaxation that follows a capture are the first cell's. Any other charge takes the change of the nearest one that was repeated. Counting from the valence-band top, the first cell alone gave (+3/+2) at 0.16 eV; (+2/+1) at 1.11 eV; (+1/0) at 1.90 eV; (0/−1) at 3.86 eV. A still larger cell might move (+3/+2) by up to as much again, either way.", "No negative state was found to be stable in the gap (though the crossing (0/−1) lies only 0.02 eV inside the conduction band).", "At a charge of +1, with two unpaired electrons and 71% of the atoms' spin on one Rh, it has 4 O at 2.03 to 2.06 Å, where Mg had 4 O at 1.97 Å, and lies 0.3 Å off the site. At a charge of 0, with three unpaired electrons and 80% of the atoms' spin on one Rh, it has 4 O at 2.14 to 2.17 Å, where Mg had 4 O at 1.97 Å. At a charge of +2, with one unpaired electron and 63% of the atoms' spin on one Rh, it has 5 O at 1.93 to 2.29 Å, where Mg had 4 O at 1.97 Å, and lies 0.4 Å off the site. At a charge of +3, it has 5 O at 1.86 to 2.23 Å, where Mg had 4 O at 1.97 Å, and lies 0.4 Å off the site.", "These energies put the crystal 51 meV per atom above its competing phases of other formulas, so it is taken as level with them, which narrows the chemical potentials' range or fixes them.", "At a charge of 0 the defect can capture a hole from the valence-band top, which frees 1.97 eV. The atoms then move, by 4.5 amu^½ Å in mass-weighted distance, and give 1.03 eV to phonons, so the emission peaks at 0.94 eV. Of that relaxation, 0.30 eV is the correction for the cell's size, mostly for the ions' polarisation beyond it. The motion and its forces are only those within the cell. The two states' parabolas cross 0.21 eV up, which is the classical barrier to capture without light. Any error in HSE06's gap passes into these energies. With the atoms held, the captured hole's level lies near its band as the supercell's own run has that, which needn't be at the edge from which these energies count. So it may be mixed with that band's states, which would weaken the forces, and the phonons' energy, the Huang–Rhys factor and any emission's width aren't settled. This isn't the light of a transition within Rh's own d or f shells, which wasn't calculated. In our tests of an earlier version of this method in GaN, emission peaks were 0.15 to 0.9 eV too low, or 4 to 26% of its gap.", "Where Rh has a partly filled d or f shell, its levels are less sure, since r²SCAN misplaces such a shell. The spin isn't settled, since in the first supercell, with four unpaired electrons the charge of +1 lies only about 0.11 eV higher than with two.", "With the Fermi level at the valence-band top, the formation energy is 16.06 eV at a charge of −3. By these runs that charge is never stable, and in a larger cell the defect may not keep it.", "O₂ is taken as no richer than at 1000 K and 1 bar, and all else is at 0 K. With the Fermi level less than 0.55 eV above the valence-band top its energy is below zero, so it would form until it had pushed the Fermi level back. No growth is in equilibrium with so unstable a crystal. ", "The size correction reaches 2.9 eV in the first supercell, so the energy at a charge of +3 is less sure. The level (+3/+2) lies inside r²SCAN's own valence band, and would leave the gap if it moved with that edge to HSE06's. HSE06 often makes so wide a gap too narrow, by a few tenths of an eV or, in the widest, by over 2 eV, so levels may lie further from one edge or both than is given, and one just inside the true gap may be missed. The edges' error also passes into the formation energies of charged states, and of those with a shallow or localised carrier.", "The chemical potentials rest on energies at 0 K in r²SCAN, by our DFT code, of the elements, the host and any competing phases, each relaxed within its symmetry and searched for lower magnetic states in small cells. Those phases were picked from lists of known and predicted crystals by earlier calculations and learned potentials' estimates, so one may have been missed. Unmeasured cells that seem to be only the host with a little of the guest weren't counted.", "The potentials depend on a compound of which our lists have no measured structure. If it isn't really so stable, the defect would usually cost less.", "No charge more positive than +3 was calculated, though it may reach one, so a level may be missing, and the formation energy too high."], "on HSE06": ["Our DFT code then relaxed the perfect cell and twelve of the defect's structures in HSE06, on the same lattice. The perfect cell's atoms moved by up to 0.01 Å, which gained 0.01 eV, and the defect's structures were given the same moves beforehand. The valence-band top and the gap of 3.87 eV are HSE06's by our DFT code for the crystal's own cell, whose atoms were relaxed likewise, but on a k-mesh and with its symmetry kept. That hardly changed the gap.", "At each structure's end our DFT code searched for a lower electronic state, with the net spin free. The atoms were held in that search, so it can miss a state that is lower only once they have moved. For the states that count it found none more than 0.03 eV lower.", "At a charge of +3 the defect was also relaxed from the structure and spin that it has in DD-RSH-CAM, which gave no clearly lower state that it holds tightly. At a charge of +2 the defect was also relaxed from the structure and spin that it has in DD-RSH-CAM, which gave no clearly lower state that it holds tightly. At a charge of +1 the defect was also relaxed from the structure and spin that it has in DD-RSH-CAM, which gave no clearly lower state that it holds tightly.", "With r²SCAN, VASP also relaxed the states that are stable or nearly so in a larger supercell, of 160 atoms whose images lie 13.1 Å apart, and corrected them likewise. That changed their energies by −0.50 eV at +3, −0.06 eV at +2, −0.08 eV at +1, −0.01 eV at 0 and +0.02 eV at −1. HSE06 wasn't run in that cell, and its energies at those charges are given the same changes. A still larger cell might move a level by up to as much again, either way. Any other charge takes the change of the nearest one that was repeated.", "As the Fermi level rises through the gap, the defect's charge goes from +3 to +2, then +1, then 0. (+3/+2) lies 0.48 eV above the valence-band top and 3.39 eV below the conduction-band bottom. (+2/+1) lies 0.89 eV above the valence-band top and 2.97 eV below the conduction-band bottom. (+1/0) lies 1.79 eV above the valence-band top and 2.08 eV below the conduction-band bottom. No negative state was found to be stable in the gap (though the crossing (0/−1) lies only 0.17 eV inside the conduction band).", "Counting from the valence-band top, the study from r²SCAN's energies, in the same gap, has (+3/+2) at 0.59 eV; (+2/+1) at 1.09 eV; (+1/0) at 1.97 eV.", "At a charge of +1, with two unpaired electrons and 69% of the atoms' spin on one Rh, it has 4 O at 1.99 to 2.03 Å, where Mg had 4 O at 1.97 Å, and lies 0.3 Å off the site. At a charge of +2, with one unpaired electron and 61% of the atoms' spin on one Rh, it has 5 O at 1.90 to 2.27 Å, where Mg had 4 O at 1.97 Å, and lies 0.4 Å off the site. At a charge of 0, with three unpaired electrons and 77% of the atoms' spin on one Rh, it has 4 O at 2.12 to 2.15 Å, where Mg had 4 O at 1.97 Å. At a charge of +3, it has 5 O at 1.82 to 2.20 Å, where Mg had 4 O at 1.97 Å, and lies 0.4 Å off the site.", "The defect's own relaxation in HSE06 gained 0.16 eV at +3, 0.08 eV at +2, 0.05 eV at +1, 0.04 eV at 0, 0.05 eV at −1, 0.09 eV at −2 and 0.05 eV at −3.", "At a charge of +1 the defect can capture an electron from the conduction-band bottom, which frees 2.08 eV. The atoms then move, by 4.3 amu^½ Å in mass-weighted distance, and give 1.40 eV to phonons, so the emission peaks at 0.67 eV. Of that relaxation, 0.32 eV is the correction for the cell's size, mostly for the ions' polarisation beyond it. The motion and its forces are only those within the cell. By the forces that set off that motion, the phonons' mean energy is 62 meV, and so the Huang–Rhys factor is 23. That makes the band 0.69 eV wide at half its height in the cold, and 0.76 eV at 300 K. The two states' parabolas cross 0.08 eV up, which is the classical barrier to capture without light. Any error in HSE06's gap passes into these energies. Stiff modes rule the phonons' mean energy, so the Huang–Rhys factor is a lower bound. This isn't the light of a transition within Rh's own d or f shells, which wasn't calculated. By these energies so much of what the capture frees goes to phonons that it would hardly give light, so its peak and width are only for information. This hybrid's light, as it's calculated here, wasn't checked against measurement.", "Where Rh has a partly filled d or f shell, its levels are less sure, since its starting structures and spins come from semilocal functionals, and a hybrid too can misplace such a shell.", "HSE06 often makes so wide a gap too narrow, by a few tenths of an eV or, in the widest, by over 2 eV, so levels may lie further from one edge or both than is given, and one just inside the true gap may be missed."], "on DD-RSH-CAM": ["Our DFT code then relaxed the perfect cell and eleven of the defect's structures in DD-RSH-CAM, on the same lattice. The perfect cell's atoms moved by up to 0.01 Å, which gained 0.01 eV, and the defect's structures were given the same moves beforehand. The valence-band top and the gap of 5.73 eV are DD-RSH-CAM's by our DFT code for the crystal's own cell, whose atoms were relaxed likewise, but on a k-mesh and with its symmetry kept. That widened the gap by 0.01 eV. DD-RSH-CAM's share of exact exchange falls from 100% at short range to 30% at long range, which is the inverse of the crystal's electronic permittivity, and is half way between at 0.3 Å.", "At each structure's end our DFT code searched for a lower electronic state, with the net spin free. The atoms were held in that search, so it can miss a state that is lower only once they have moved. For the states that count it found none more than 0.03 eV lower.", "At a charge of +3 the defect was also relaxed from the structure and spin that it has in HSE06, which gave no clearly lower state that it holds tightly. At a charge of +2 the defect was also relaxed from the structure and spin that it has in HSE06, which gave no clearly lower state that it holds tightly.", "With r²SCAN, VASP also relaxed the states that are stable or nearly so in a larger supercell, of 160 atoms whose images lie 13.1 Å apart, and corrected them likewise. That changed their energies by −0.50 eV at +3, −0.06 eV at +2, −0.08 eV at +1, −0.01 eV at 0 and +0.02 eV at −1. DD-RSH-CAM wasn't run in that cell, and its energies at those charges are given the same changes. A still larger cell might move a level by up to as much again, either way. Any other charge takes the change of the nearest one that was repeated.", "As the Fermi level rises through the gap, the defect's charge goes from +3 to +2, then +1, then 0, then −1. (+3/+2) lies 1.28 eV above the valence-band top and 4.46 eV below the conduction-band bottom. (+2/+1) lies 1.70 eV above the valence-band top and 4.04 eV below the conduction-band bottom. (+1/0) lies 2.63 eV above the valence-band top and 3.10 eV below the conduction-band bottom. (0/−1) lies 5.60 eV above the valence-band top and 0.13 eV below the conduction-band bottom.", "Counting from the valence-band top, the study from r²SCAN's energies, in HSE06's gap of 3.9 eV, has (+3/+2) at 0.59 eV; (+2/+1) at 1.09 eV; (+1/0) at 1.97 eV. That puts (+3/+2) 3.27 eV, (+2/+1) 2.77 eV and (+1/0) 1.90 eV below HSE06's conduction-band bottom.", "At a charge of +1, with four unpaired electrons and 71% of the atoms' spin on one Rh, it has 4 O at 1.99 to 2.06 Å, where Mg had 4 O at 1.97 Å. At a charge of +2, with one unpaired electron and 64% of the atoms' spin on one Rh, it has 5 O at 1.87 to 2.06 Å, where Mg had 4 O at 1.97 Å, and lies 0.3 Å off the site, and one O atom has moved 0.8 Å towards the defect's site. At a charge of 0, with three unpaired electrons and 81% of the atoms' spin on one Rh, it has 4 O at 2.12 to 2.15 Å, where Mg had 4 O at 1.97 Å. At a charge of +3, it has 5 O at 1.78 to 2.06 Å, where Mg had 4 O at 1.97 Å, and lies 0.3 Å off the site, and one O atom has moved 0.8 Å towards the defect's site. At a charge of −1, with two unpaired electrons and 88% of the atoms' spin on one Rh, it has 4 O at 2.23 to 2.30 Å, where Mg had 4 O at 1.97 Å, and lies 0.4 Å off the site.", "The defect's own relaxation in DD-RSH-CAM gained 0.43 eV at +3, 0.33 eV at +2, 0.10 eV at +1, 0.04 eV at 0, 0.18 eV at −1, 0.21 eV at −2 and 0.16 eV at −3.", "At a charge of +1 the defect can capture an electron from the conduction-band bottom, which frees 3.10 eV. The atoms then move, by 1.4 amu^½ Å in mass-weighted distance, and give 1.01 eV to phonons, so the emission peaks at 2.09 eV. Of that relaxation, 0.35 eV is the correction for the cell's size, mostly for the ions' polarisation beyond it. The motion and its forces are only those within the cell. By the forces that set off that motion, the phonons' mean energy is 74 meV, and so the Huang–Rhys factor is 14. That makes the band 0.64 eV wide at half its height in the cold, and 0.68 eV at 300 K. The two states' parabolas cross 1.1 eV up, which is the classical barrier to capture without light. Any error in DD-RSH-CAM's gap passes into these energies. Stiff modes rule the phonons' mean energy, so the Huang–Rhys factor is a lower bound. This isn't the light of a transition within Rh's own d or f shells, which wasn't calculated. This hybrid's light, as it's calculated here, wasn't checked against measurement.", "Where Rh has a partly filled d or f shell, its levels are less sure, since its starting structures and spins come from semilocal functionals, and a hybrid too can misplace such a shell.", "In our tests on oxides of Zn, Cd or main-group metals, DD-RSH-CAM's gap was usually wider than the measured one, in nine of them by 0.7 eV on average. So this gap may be too wide, and levels may lie nearer one edge or both than is given.", "No charge more positive than +3 was calculated, though it may reach one, so a level may be missing, and the formation energy too high."]}, "run_times": ["HSE06 single point, with a search for lower states, in our DFT code, 2 runs (64 atoms): 159 to 653 s each on 8 vCPUs (AMD EPYC, Intel Xeon).", "HSE06 relaxation, with a search for lower states, in our DFT code, 13 runs (64 atoms): 133 to 2,332 s each on 8 vCPUs (AMD EPYC, Intel Xeon).", "HSE06 band edges of the host in our DFT code (8 atoms): 12 s on 16 vCPUs (AMD EPYC).", "HSE06 relaxation of the host's own cell in our DFT code (8 atoms): 16 s on 8 vCPUs (AMD EPYC).", "HSE06 band edges of the host in our DFT code (8 atoms): 24 s on 8 vCPUs (AMD EPYC).", "DD-RSH-CAM single point, with a search for lower states, in our DFT code, 2 runs (64 atoms): 240 to 1,531 s each on 8 vCPUs (AMD EPYC, Intel Xeon).", "DD-RSH-CAM relaxation, with a search for lower states, in our DFT code, 13 runs (64 atoms): 191 to 4,692 s each on 8 vCPUs (AMD EPYC, Intel Xeon).", "DD-RSH-CAM band edges of the host in our DFT code (8 atoms): 14 s on 16 vCPUs (AMD EPYC).", "DD-RSH-CAM relaxation of the host's own cell in our DFT code (8 atoms): 81 s on 8 vCPUs (Intel Xeon).", "DD-RSH-CAM band edges of the host in our DFT code (8 atoms): 54 s on 8 vCPUs (Intel Xeon).", "HSE06 single point of a reference in our DFT code, 2 runs (1 to 2 atoms): 18 to 24 s each on 8 vCPUs (AMD EPYC).", "r²SCAN single point, with a search for lower states, in our DFT code, 5 runs (64 atoms): 29 to 204 s each on 8 vCPUs (AMD EPYC, Intel Xeon).", "r²SCAN single point of a reference in our DFT code, 2 runs (1 to 2 atoms): 3 to 4 s each on 8 vCPUs (AMD EPYC).", "G₀W₀ of the host in our DFT code (8 atoms): 10 s on 16 vCPUs (AMD EPYC).", "G₀W₀ of a doped supercell in our DFT code (64 atoms): 36 s on 16 vCPUs (AMD EPYC)."]}